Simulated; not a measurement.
{"formula": "AgGa8", "space_group": "I4/mmm", "property": "optical response and colour of a metal", "method": {"name": "r²SCAN", "program": "dft", "known_error": "In our tests on 21 metals, its reflectance near 633 nm missed the measured one by 4 percentage points in the median, but by 19 to 28 in copper, TiN and AuAl₂, and in an earlier test by 38 in VN."}, "notes": ["The spectrum is that of independent particles, without local fields or spin–orbit coupling. The free electrons' damping isn't calculated, but taken as 0.1 eV. The transitions between bands are smeared by 0.1 eV, and their lifetimes, which would smooth peaks and dips, are left out.", "A reflectance is a flat surface's at normal incidence, and the colour is that of its mirror reflection in daylight. They and ε are means over polarisations. The film is free-standing and has that mean ε, and the sunlight is AM1.5G. The sphere is far smaller than the wavelength, and a value for a range is a mean over photon energy.", "The lowest plasmon is taken as the first energy at which ε₁ rises through zero with an ε₂ under 2, or under 5 if that zero is sharp. The strongest peak of energy loss can lie far higher. Over 8 eV ε₁ often grazes zero, so the plasmon can be many eV wide, and another zero could have counted. Its energy hasn't been tested against measurement."], "values": {"unscreened_plasma_energy_of_free_electrons_eV": 9.13, "least_unscreened_plasma_energy_over_polarisations_eV": 8.93, "polarisation_of_plasmon_and_onset": "none, as they are those of the mean ε", "lowest_plasmon_eV": 13.65, "interband_onset_eV": null, "reflectance_percent": {"450 nm": 90, "550 nm": 91, "633 nm": 90, "650 nm": 90}, "permittivity_at_633_nm": {"ε1": -54, "ε2": 23}, "interband_ε2": {"0.5 eV": 281, "0.75 eV": 156, "1 eV": 95, "1.25 eV": 61, "1.5 eV": 45, "2 eV": 21, "3 eV": 6.1, "5 eV": 1.6}, "plasmonic_quality_−ε1/ε2_at_633_nm": 2.3, "colour_CIELAB": {"L*": 96, "a*": 0, "b*": 0, "C*": 0}, "sunlight_absorbed_by_an_opaque_piece_percent": 9, "daylight_through_a_10_nm_film_percent": 9, "width_of_hyperbolic_range_eV": 0.0, "absorption_of_a_small_sphere_in_water_um2_per_um3": {"400 to 700 nm": 2.7, "700 to 1350 nm": 0.75}, "mean_interband_ε2_from_800_to_2500_nm": 112}, "structure": {"cell": {"a": 8.8, "c": 4.094}, "sites": [["Ag", "2a", 0, 0, 0], ["Ga", "8h", 0.335, 0.335, 0], ["Ga", "8i", 0.3308, 0, 0]], "relaxed_in": "r²SCAN", "starting_structure": "a calculated one from the Alexandria database"}, "ground_state": {"method": "r²SCAN", "program": "dft", "energy_above_hull_meV_per_atom": 131, "magnetic_order": "none"}, "notes_on_the_results": {"notes": ["The free electrons' plasma energy is 9.13 eV (8.9 across c and 9.5 along c). With the transitions between bands, the lowest plasmon lies at 13.65 eV, where the mean ε₁ rises through zero and ε₂, with the free electrons' part, is 0.18.", "The mean ε₂ of the transitions between bands is already over 1 at 0.3 eV, the lowest energy that is looked at, so no onset is given. A clear window, in which it stays under 1 just above the plasmon, is looked for only where the plasmon lies under 5 eV.", "The absorption of a small sphere of it in water has no strong, clear peak between 0.5 and 5 eV, but rises to 41 μm² per μm³ by 5 eV. The sphere's plasmon needs ε₁ near −3.5 and a small ε₂."]}, "run_times": {"this_property": ["r²SCAN single point with independent-particle optics (9 atoms, 375 k-points, 110 bands, k·p interpolation between the k-points): 89 s on 4 vCPUs (AMD EPYC)."]}}